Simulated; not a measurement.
{"formula": "Ba3P4", "space_group": "Fdd2", "property": "surface energy and band edges", "of": {"face": "(1 1 0)", "termination": "P, with Ba at 0.64 Å beneath it as cut"}, "method": {"name": "r²SCAN+rVV10 on a slab, with HSE06 for the band edges that are marked so", "program": "dft", "known_error": "In our tests on ten faces, ionisation energies were on average 0.4 eV off in HSE06 and 0.8 in r²SCAN, and up to 1.1 and 1.7 too low (MgO), and seven faces' affinities 0.3 and 0.4 eV off on average, and up to 0.9 and 1.2; the surface energy is untested."}, "notes": ["The band edges are the crystal's own, and leave out the face's states in the gap.", "The cut breaks 16.5 Ba–P (3.25 to 3.46 Å) bonds per nm², for the two new faces together.", "The slab is bare and stoichiometric. A learned potential (PET-OMat) chose its cut and starting positions, from which r²SCAN+rVV10 relaxed it, with its middle held. A reconstruction may have been missed."], "caution": "The crystal's structure or ground state is in some doubt; see the notes after the results.", "values": {"surface_energy_J_per_m2": 0.65, "ionisation_energy_eV": 3.19, "electron_affinity_eV": 2.54, "ionisation_energy_hse06_eV": 3.42, "electron_affinity_hse06_eV": 2.33, "gap_at_face_eV": 0.52, "filled_surface_states_above_valence_top_eV": 0.13, "tensile_surface_stress_averaged_over_directions_N_per_m": 0.5, "outer_atoms_move_out_from_slab_middle_A": {"P": -0.04}}, "structure": {"cell": {"a": 14.838, "b": 18.179, "c": 6.19}, "sites": [["Ba", "8a", 0, 0, 0], ["Ba", "16b", 0.0055, 0.1692, 0.4922], ["P", "16b", 0.0778, 0.4968, 0.0068], ["P", "16b", 0.097, 0.1729, 0.98]], "relaxed_in": "r²SCAN+rVV10", "starting_structure": "a measured one from the Crystallography Open Database", "slab": {"atoms": 42, "thickness_A": 17.2, "surface_cell": {"a": 6.19, "b": 11.73, "gamma": 90.0}}}, "ground_state": {"method": "r²SCAN+rVV10", "program": "dft", "energy_above_hull_meV_per_atom": 0, "magnetic_order": "none"}, "notes_on_the_results": {"notes": ["The remaining notes are on the crystal's structure and ground state.", "At its size, the gap in r²SCAN+rVV10 is typically 20 to 40% too narrow, by our tests, and can be under half the real one."]}, "run_times": {"this_property": ["The learned potential PET-OMat, first guess at the structure, which DFT may not use (14 atoms): 8 s on 4 vCPUs (Intel Xeon).", "The learned potential PET-OMat, screening and relaxations of candidate slabs, 4 runs (at most 128 atoms): from 26 s (1 face) to 3.7 min (16 faces) on 16 vCPUs, summing to 7.2 min.", "r²SCAN+rVV10 relaxation in a fixed cell, 6 runs (cell with vacuum): from 35 s (28 atoms, 12 k-points, 6 steps) to 52 s (28 atoms, 8 k-points, 5 steps) on 16 vCPUs, summing to 4.2 min.", "r²SCAN+rVV10 single point, 10 runs: from 18 s (28 atoms, 6 k-points, cell with vacuum) to 1.7 min (84 atoms, 21 k-points, cell with vacuum) on 16 vCPUs (AMD EPYC), summing to 7.1 min.", "r²SCAN+rVV10 single point, 6 runs: from 25 s (14 atoms, 75 k-points) to 52 s (14 atoms, 90 k-points) on 4 vCPUs (AMD EPYC), summing to 3.5 min.", "r²SCAN+rVV10 single point with band energies, 3 runs (42 atoms, cell with vacuum): from 59 s (15 k-points, bands at 14 k-points) to 76 s (15 k-points, bands at 17 k-points) on 16 vCPUs (AMD EPYC), summing to 3.5 min.", "r²SCAN+rVV10 single point with band energies, 2 runs (14 atoms, bands at 1 k-point): 15 s (45 k-points) and 19 s (75 k-points) on 4 vCPUs (AMD EPYC).", "HSE06 single point with band energies (14 atoms, 45 k-points, bands at 3 k-points): 47 s on 16 vCPUs (AMD EPYC).", "HSE06 single point, 3 runs (28 atoms, 6 k-points, cell with vacuum): 3.3 to 13 min each on 16 vCPUs (AMD EPYC), summing to 20 min.", "Together these used 12 vCPU-hours.", "These runs were for 4 cuts of its faces together."]}}